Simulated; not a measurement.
{"formula": "FeP2O7", "space_group": "Cc", "property": "Bader charges", "method": {"name": "r²SCAN+U (U = 2.5 eV on Fe), with Bader's analysis of the density", "program": "our DFT code", "known_error": "In our tests on over 100 crystals, our DFT code's and VASP's mean charges of an element differed by 0.01 e in the median, and by about 0.3 e at most, in perchlorates, where our DFT code's match a calculation with all the electrons."}, "notes": ["Sites are numbered by element in the order of the structure's list, and are given only where an element's atoms differ by 0.05 e or more.", "A Bader charge is not an oxidation state: in a salt it's usually smaller, and in an alloy it also counts how the atoms share the space.", "Our own script averages the atoms' charges, and gives any maximum of the density on a bond between two like atoms of a non-metal or metalloid to those atoms.", "The remaining notes are on the crystal's structure and ground state.", "In our tests on oxides, the gap in r²SCAN with a U missed measured ones by 0.5 eV on average, and was about as often too wide as too narrow.", "r²SCAN+U can choose the wrong magnetic order, or give one to a crystal that really has none."], "caution": "The crystal's structure or ground state is in some doubt; see the notes after the results.", "values": {"mean_charges_e": {"Fe": 2.06, "P": 3.89, "O": -1.41}, "charges_of_unlike_sites_e": {"O1": -1.47, "O2": -1.36, "O3": -1.43, "O4": -1.03, "O5": -1.45, "O6": -1.51, "O7": -1.6}, "mean_basin_volumes_Å3": {"Fe": 8.5, "P": 2.8, "O": 16.1}}, "structure": {"cell": {"a": 6.949, "b": 8.19, "c": 9.553, "beta": 108.17}, "sites": [["Fe", "4a", 0, 0.1805, 0], ["P", "4a", 0.1351, 0.4717, 0.2422], ["P", "4a", 0.2423, -0.0022, 0.3084], ["O", "4a", 0.0761, 0.0382, 0.167], ["O", "4a", 0.168, 0.3527, 0.1307], ["O", "4a", 0.1788, 0.1417, 0.8898], ["O", "4a", 0.1147, 0.3618, 0.6637], ["O", "4a", 0.2935, 0.4761, 0.3909], ["O", "4a", 0.318, 0.1442, 0.4058], ["O", "4a", 0.4254, 0.0801, 0.7634]], "relaxed_in": "r²SCAN+U (U = 2.5 eV on Fe)", "starting_structure": "a calculated one from the Alexandria database"}, "ground_state": {"method": "r²SCAN+U", "program": "our DFT code", "energy_above_hull_meV_per_atom": 139, "magnetic_order": "antiferromagnetic"}, "notes_on_the_results": {"notes": ["The remaining notes are on the crystal's structure and ground state.", "The crystal's relaxation moved far from the starting structure.", "Another structure of this formula, one from the Materials Project in space group P2_1/c, lies 41 meV per atom below the crystal."]}, "run_times": {"this_property": ["Our DFT code, r²SCAN+U single point with Bader charges (40 atoms, 72 k-points, spin-polarised): 3.0 min on 16 vCPUs (Intel Xeon)."]}}